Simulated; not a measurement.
{"property": "capture of carriers at a defect's level", "host": "β-Si₃N₄", "formula": "Si3N4", "space_group": "P6_3/m", "defect": "O on a site of N next to a vacancy of N", "symbol": "O_N–v_N", "level": "(+1/0)", "lies_on": "site 1 of N's 2 kinds (3 Si at a mean 1.73 Å in the crystal) and site 2 of N's 2 kinds (3 Si at a mean 1.74 Å in the crystal)", "series": ["Capture at the levels of O_N–v_N in β-Si₃N₄", "Capture at the (+1/0) level of O_N in β-Si₃N₄, alone and with a neighbouring defect", "Capture at the (+1/0) level of v_N in β-Si₃N₄, alone and with a neighbouring defect"], "method": "Every value is calculated by DFT, and not measured, in our plane-wave PAW DFT code. Each is under its method's name: the screened hybrid HSE06; DD-r²SCAN, which is r²SCAN with a share of 1/ε∞ = 0.248 of unscreened exact exchange; the middle-range hybrid HISS; or plain r²SCAN, whose gap is too narrow. The cell has 168 sites, on r²SCAN's lattice, with one mean-value k-point and smooth cutoffs centred on 510 eV (HSE06 and HISS) and 540 eV (DD-r²SCAN and r²SCAN). Each charge's start came from a search of many sites, shapes and spins in r²SCAN and HSE06, on an earlier build. HSE06 relaxed those starts. To find two states that a downhill path joins, one charge's structure is then given the other charge and relaxed. Each method relaxed both states at those spins, and followed each along the line through the minima, with closed shells kept unpolarised. Lower electronic states were searched for at both minima's structures, and not at the other points. The points take a looser SCF tolerance than the default, which moved a test's energy by under 0.2 meV. Where the carrier leaves its orbital on the defect, the difference of the two curves is extended as a straight line. Levels have Kumagai and Oba's correction (Phys. Rev. B 89, 195205), and count from that method's own band edges. The ions beyond the cell are added, as a second vibration that a point charge displaces, to the relaxation energies, Huang–Rhys factors, light, barriers and cross-sections. Cross-sections follow Alkauskas, Yan and Van de Walle (Phys. Rev. B 90, 075202), on each method's anharmonic curves. All take HSE06's electron–phonon coupling with the bands within 26 meV of the edge, uncorrected for the cell's charge, and a point charge's Sommerfeld factor at HSE06's harmonic mean mass. That analysis is by our own code. There is no spin–orbit coupling, dispersion term, vibrational entropy or narrowing of the gap by vibrations.", "lab_check": {"result": "This kind missed most of the marks that were set before it was compared with measurements. Only its levels passed. The figures are HSE06's, mostly for Si, Ge and GaN, and no gate oxide or silicon nitride was checked.", "levels": "Passed in HSE06 and DD-r²SCAN, and missed in the other two. 55 of 57 were found, and missed by 0.13 eV on average (10% of the gap), and by up to 0.67. DD-r²SCAN's missed by 0.13, HISS's by 0.18 and r²SCAN's by 0.28. Differences within a host missed by 0.14 eV, which is 90% of their mean size, though those over 0.2 eV had the right sign in 93% of pairs. The only three in oxides (Ga₂O₃ and ZnO) were all about 0.4 eV too shallow (34 to 71% of their depth). HSE06's gaps of GaN and AlN are 8% too narrow, and the other hybrids' 5 to 16% too wide. Oxides' gaps may be further off.", "relaxation_energies": "Missed. 20 were too large by 0.17 eV on average (53% of the measured mean), as an offset and not a factor, and the other hybrids' were larger still. In GaN about 0.07 eV of that comes from how the measured ones are defined. Changes within a host were good to 28%, and those over 0.1 eV had the right sign in 96% of pairs. Ten phonon energies were 37% too low, largely as they leave out the ions beyond the cell.", "light": "Missed. All 16 energies were too low, by 0.45 eV on average (17%; DD-r²SCAN's missed by 12% and HISS's by 11%) and by up to 1.3 in ZnO, though changes over 0.2 eV within a host all had the right sign. Ten widths in GaN were within 11% on average, but their order was unreliable.", "cross_sections": "Missed badly. 30 of 44 got a value. The 16 that release under three times their relaxation energy were off by a median factor of 10, and by up to 10⁵. The other 14 were off by a median factor of about 6,000, and by up to 10¹⁰ or more, nearly all too low, as were all 7 at attractive centres.", "barriers": "Missed. The cross-sections' own had a value for only 11, which missed by 0.02 eV on average, or as much as their size. Of the 16 classical barriers on the curves, 8 were under 0.1 eV, and the rest were 0.12 to 2.3 eV. So a high barrier or a small cross-section here doesn't show that the real capture is slow."}, "known_error": "A random sample, of 69 levels of 25 defects, was repeated in HSE06 in a cell about twice as large, at one k-point. In gaps over 2 eV the levels moved by 0.3% of the gap on average, the relaxation energies by 1.5% of their mean and the barriers by 5% of theirs. In narrower gaps those were 1.3%, 7% and 27%, the last mostly in a few cases. Cross-sections typically moved under twofold, but at worst by over 10⁵ (in Ge). By the later, fuller set of those repeats, about one in nine distances between the minima, and one in seven Huang–Rhys factors, moved by 10% or more. Searching 26 crossings in all coordinates changed their barriers by about 20% of their mean, and lowered 5 by over 0.1 eV. In a small cell, VASP's HSE06 repeated 172 sums of the two relaxation energies to 0.3% of their mean in the wider gaps, and to 0.5% in the narrower. In one more it ended in another electronic state, and was 55% higher. A barrier that rests on an extended curve is rough. Searching 61 defects again, with three times the random moves, found a lower state at 7 of their 183 stable charges (4%).", "definitions": "Q is the mass-weighted distance along the straight line from the higher charge's minimum (x = 0) to the lower's (x = 1). A charge's relaxation energy is its energy at the other's structure above its own minimum. Its phonon energy is from the cell's curvature along Q about that minimum, and its Huang–Rhys factor counts the phonons in its relaxation. A barrier on the curves is the least classical energy at which the two states meet, with the carrier at its band's edge. Tunnelling or a crossing off the line can make a real activation energy far lower, and a repulsive centre's field adds to it. Marcus's is (released − λ)²/4λ, for the mean relaxation energy λ, where the two are within twofold. A capture is inverted if it releases more than the final charge's relaxation energy. Light's energies are vertical ones, between the level and that band's edge. They're given where they lie in the gap and both charges keep the carrier on the defect, and don't show that it glows. A width is at half height, for a Gaussian. It takes one vibration along the line for all those in the cell, and so is narrower than they would give wherever soft and stiff ones both take part. A cross-section is for direct capture by many phonons alone, into one final structure, and is the coefficient over √(3kT/m), with the density-of-states mass. It leaves out capture through excited or hydrogen-like states, other vibrations, Auger capture and light, so a real one can be far larger. The carrier is taken to be in its band, though many oxides trap holes by themselves. A host's atom between the sites, with an empty site beside it, has sometimes just swung aside by about 1 Å, with its bonds whole. A small v is a vacancy.", "notes_with_values_in_HSE06_unless_they_name_another_method": ["Some of these results are doubtful; see the notes after them."], "band_gap_eV": {"HSE06": 5.77, "DD-r²SCAN": 6.95, "HISS": 6.62, "r²SCAN": 4.99}, "level_above_valence_band_eV": {"HSE06": 1.7, "DD-r²SCAN": 2.3, "HISS": 2.18, "r²SCAN": 1.18}, "distance_between_the_minima_u½Å": {"HSE06": 1.7, "DD-r²SCAN": 1.72, "HISS": 1.71, "r²SCAN": 1.7}, "longest_move_of_an_atom_Å": {"HSE06": 0.18, "DD-r²SCAN": 0.18, "HISS": 0.18, "r²SCAN": 0.18}, "part_of_each_relaxation_energy_from_ions_beyond_the_cell_eV": 0.21, "states": [{"charge": 1, "net_spin_μB": 1, "structure_in_HSE06": "One O lies on a 3-fold site of N, with 2 Si at 1.68 Å. A 3-fold site of N is empty, 2.93 Å from the O. Of the host's other atoms, these have drawn together: Si–Si from 3.00 to 2.51 Å.", "relaxation_energy_eV": {"HSE06": 0.99, "DD-r²SCAN": 1.06, "HISS": 1.1, "r²SCAN": 0.93}, "phonon_energy_meV": {"HSE06": 47, "DD-r²SCAN": 48, "HISS": 50, "r²SCAN": 46}, "Huang_Rhys_factor": {"HSE06": 18.0, "DD-r²SCAN": 19.0, "HISS": 20.0, "r²SCAN": 18.0}}, {"charge": 0, "net_spin_μB": 0, "structure_in_HSE06": "One O lies on a 3-fold site of N, with 2 Si at 1.65 Å. A 3-fold site of N is empty, 3.00 Å from the O. Of the host's other atoms, these have drawn together: Si–Si from 3.00 to 2.32 Å and Si–Si from 3.00 to 2.49 Å.", "relaxation_energy_eV": {"HSE06": 1.1, "DD-r²SCAN": 1.17, "HISS": 1.2, "r²SCAN": 1.07}, "phonon_energy_meV": {"HSE06": 53, "DD-r²SCAN": 54, "HISS": 55, "r²SCAN": 52}, "Huang_Rhys_factor": {"HSE06": 19.0, "DD-r²SCAN": 19.0, "HISS": 19.0, "r²SCAN": 18.0}}], "electron_capture": {"reaction": "O_N–v_N(+1) + e⁻ → O_N–v_N(0)", "centre": "attractive", "energy_released_eV": {"HSE06": 4.07, "DD-r²SCAN": 4.65, "HISS": 4.45, "r²SCAN": 3.81}, "barrier_rests_on_an_extended_curve_in": "HSE06, DD-r²SCAN and HISS", "barrier_on_the_curves_eV": {"DD-r²SCAN": "over 2.5"}, "Marcus's_barrier_eV": {"HSE06": 2.17, "DD-r²SCAN": "over 2.5", "HISS": 2.36, "r²SCAN": 1.96}, "emitted_light_eV": {"HSE06": 2.96, "DD-r²SCAN": 3.49, "HISS": 3.25, "r²SCAN": 2.73}, "its_width_at_0_K_eV": {"HSE06": 0.63, "DD-r²SCAN": 0.65, "HISS": 0.66, "r²SCAN": 0.62}, "absorbed_light_that_frees_the_carrier_eV": {"HSE06": 5.06, "DD-r²SCAN": 5.71, "HISS": 5.55, "r²SCAN": 4.74}, "doubts_on_the_cross_section": "In HSE06 the capture releases over three times its relaxation energy, where one vibration gives far too little, and other routes usually take over. An attractive centre often captures much faster through its hydrogen-like states.", "direct_multiphonon_cross_section_at_300_K_cm²": {"HSE06": "under 1e-24", "DD-r²SCAN": "under 1e-24", "HISS": "under 1e-24", "r²SCAN": "under 1e-24"}, "in_HSE06": {"coupling_eV_per_u½Å": 0.0064, "coupling_taken_at": "O_N–v_N(0)", "Sommerfeld_factor_at_300_K": 14.0}}, "hole_capture": {"reaction": "O_N–v_N(0) + h⁺ → O_N–v_N(+1)", "centre": "neutral", "energy_released_eV": {"HSE06": 1.7, "DD-r²SCAN": 2.3, "HISS": 2.18, "r²SCAN": 1.18}, "barrier_rests_on_an_extended_curve_in": "r²SCAN", "barrier_on_the_curves_eV": {"r²SCAN": 0.02}, "Marcus's_barrier_eV": {"HSE06": 0.1, "DD-r²SCAN": 0.31, "HISS": 0.23, "r²SCAN": 0.01}, "emitted_light_eV": {"HSE06": 0.71, "DD-r²SCAN": 1.24, "HISS": 1.08, "r²SCAN": 0.25}, "its_width_at_0_K_eV": {"DD-r²SCAN": 0.6, "HISS": 0.62}, "absorbed_light_that_frees_the_carrier_eV": {"HSE06": 2.81, "DD-r²SCAN": 3.47, "HISS": 3.38, "r²SCAN": 2.25}, "doubts_on_the_cross_section": "With the coupling at O_N–v_N(0) instead, HSE06 gives 3.7e-19 cm².", "direct_multiphonon_cross_section_at_300_K_cm²": {"HSE06": 5.6e-18, "DD-r²SCAN": 5.8e-20, "HISS": 3.6e-19, "r²SCAN": 6.4e-17}, "its_range_among_the_hybrids_in_decades": 2.0, "in_HSE06": {"coupling_eV_per_u½Å": 0.0038, "coupling_taken_at": "O_N–v_N(+1)", "Sommerfeld_factor_at_300_K": 1.0, "coefficient_at_300_K_cm³_per_s": 6.5e-11, "cross_section_cm²": {"150 K": 6.1e-18, "450 K": 6.6e-18}, "its_activation_energy_near_300_K_eV": 0.01}}, "agreement_between_methods": {"the_level_lies": {"in the gap's lower half": "HSE06, DD-r²SCAN, HISS and r²SCAN"}, "the_lower_barrier_on_the_curves_is": {"the hole's": "HSE06, DD-r²SCAN, HISS and r²SCAN"}, "the_electron's_capture_is": {"inverted": "HSE06, DD-r²SCAN, HISS and r²SCAN"}, "the_hole's_capture_is": {"inverted": "HSE06, DD-r²SCAN, HISS and r²SCAN"}, "range_of_λ_among_the_hybrids_as_percent_of_its_mean": 9}, "atoms_in_HSE06": {"orbital_that_takes_the_carrier": "By Löwdin's projections at x = 0.5 and one k-point, which can make like atoms differ, it has 24% on Si1 (mostly p), 18% on Si5 (mostly p), 15% on Si4 (mostly p) and 13% on N5 (mostly p), and 3% on the half of the atoms that is furthest from the defect.", "bonds_and_near_distances_that_change_most_Å_from_+1_to_0": ["Si4–Si1 2.710 → 2.494", "Si5–Si1 2.506 → 2.321", "N3–Si1 1.764 → 1.826", "N2–Si1 1.764 → 1.825", "N1–Si4 1.746 → 1.805", "Si5–N4 1.714 → 1.744"], "shortest_distances_between_a_vacancy's_neighbours_Å": ["Si–Si 2.51 → 2.32 (3.00 in the perfect crystal)", "Si–Si 2.71 → 2.49 (3.00 in the perfect crystal)", "Si–Si 3.26 → 3.25 (3.00 in the perfect crystal)"], "columns": "atom | place at x = 0, in Å from the defect's middle | move to x = 1, in Å | moments at x = 0 and 1, in μB", "nearest_atoms": ["O1 | 0.76 -1.25 0.00 | 0.06 -0.06 0.00 | 0.03 0.00", "Si1 | -1.21 0.10 0.00 | 0.00 0.17 0.00 | 0.23 0.00", "Si2 | 1.50 -1.65 -1.46 | 0.02 -0.01 0.00 | 0.00 0.00", "Si3 | 1.50 -1.65 1.46 | 0.02 -0.01 0.00 | 0.00 0.00", "Si4 | 0.88 1.83 0.00 | -0.05 -0.11 0.00 | 0.16 0.00", "Si5 | -2.34 2.34 0.00 | -0.04 -0.06 0.00 | 0.20 0.00", "N1 | 0.58 3.55 0.00 | -0.01 -0.04 0.00 | 0.00 0.00", "N2 | -1.78 -0.81 -1.40 | 0.01 0.04 0.01 | 0.01 0.00", "N3 | -1.78 -0.81 1.40 | 0.01 0.04 -0.01 | 0.01 0.00", "N4 | -2.21 3.24 1.45 | -0.03 0.00 -0.01 | 0.02 0.00", "N5 | -3.72 1.33 0.00 | -0.15 0.10 0.00 | 0.12 0.00"]}, "curves_in_HSE06": {"columns": "x | Q in u½Å | the cell's energy in eV above its own minimum, of O_N–v_N(+1) | of O_N–v_N(0). Brackets mark a point that the curve leaves out, as one charge's electrons are changing their state there or before it, and a dash one that wasn't obtained.", "points": ["-1.97 | -3.35 | 2.438 | (5.981)", "-1.40 | -2.39 | 1.379 | 4.466", "-0.90 | -1.54 | 0.589 | 2.969", "-0.43 | -0.73 | 0.135 | 1.756", "0.00 | 0.00 | 0.000 | 0.898", "0.25 | 0.43 | 0.048 | 0.516", "0.50 | 0.85 | 0.195 | 0.234", "0.75 | 1.28 | 0.440 | 0.060", "1.00 | 1.70 | 0.787 | 0.000", "1.39 | 2.36 | 1.516 | 0.148", "1.77 | 3.02 | (2.453) | 0.610", "2.16 | 3.68 | – | 1.408", "2.56 | 4.36 | – | 2.607"]}, "host_crystal": {"primitive_cell_Å": ["0.0000 0.0000 -2.9061", "3.8027 -6.5865 0.0000", "-7.6055 0.0000 0.0000"], "supercell_matrix": [[0, 2, 1], [0, 1, -1], [-4, -1, 0]], "nearest_image_Å": 13.2, "means_over_directions_in_r²SCAN": {"optical_permittivity": 4.02, "static_permittivity": 7.75, "mean_longitudinal_optical_phonon_meV": 130}, "masses_of_one_band_and_valley_in_HSE06": {"electron": {"density_of_states": 0.71, "harmonic_mean": 0.47}, "hole": {"density_of_states": 1.0, "harmonic_mean": 0.96}}}, "notes_on_the_results": {"notes_with_values_in_HSE06_unless_they_name_another_method": ["O_N–v_N(+1) is never the lowest charge (a negative U), by at least 0.30 eV: +2 and 0 are equal at 2.00 eV from the valence band's edge."]}, "run_times": ["HSE06 relaxation and search for lower electronic states in our DFT code, 3 runs (167 atoms): 17 to 20 s each on one H100.", "HSE06 in our DFT code: both charges' relaxations, the points of both curves, and the searches for lower electronic states (167 atoms): 129 s on one H100.", "HSE06 relaxation of the perfect supercell, and band edges in the primitive cell, in our DFT code (168 atoms): 12 s on one H200.", "HSE06 electron–phonon couplings with the band edges in our DFT code (167 atoms): 106 s on one H100.", "DD-r²SCAN in our DFT code: both charges' relaxations, the points of both curves, and the searches for lower electronic states (167 atoms): 205 s on one H100.", "DD-r²SCAN relaxation of the perfect supercell, and band edges in the primitive cell, in our DFT code (168 atoms): 16 s on one H200.", "HISS in our DFT code: both charges' relaxations, the points of both curves, and the searches for lower electronic states (167 atoms): 172 s on one H100.", "HISS relaxation of the perfect supercell, and band edges in the primitive cell, in our DFT code (168 atoms): 27 s on one H200.", "r²SCAN in our DFT code: both charges' relaxations, the points of both curves, and the searches for lower electronic states (167 atoms): 552 s on 32 vCPUs (AMD EPYC 9755).", "r²SCAN relaxation of the perfect supercell, and band edges in the primitive cell, in our DFT code (168 atoms): 9 s on 32 vCPUs (AMD EPYC)."]}